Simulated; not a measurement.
{"formula": "MoTe2", "space_group": "R3m", "property": "point defect", "of": {"defect": "I on Te's site", "site": ["Te", "3a", 0, 0, 0.4174]}, "method": {"name": "HSE06 supercell at one k-point, with the atoms held where r²SCAN+rVV10 left them after a search in PBEsol, and corrected for its size", "program": "VASP 6.6.1, with our DFT code for the band gap and the permittivities, and pydefect 0.10.1 for the correction", "known_error": "Twenty donors' levels were 0.13 eV from measured ones on average, but the eight deeper than 0.1 eV were 0.3 off and the worst 1.2."}, "notes": ["Only the nearest neighbours are listed, so longer bonds may be left out.", "The remaining notes are on the crystal's structure and ground state.", "Without spin–orbit coupling, a narrow gap in r²SCAN+rVV10 of a compound of Sb, Te, Hg or Tl can be too wide as well as too narrow."], "caution": "Some of these results are doubtful; see the notes after them.", "structure": {"cell": {"a": 3.546, "c": 21.336}, "sites": [["Mo", "3a", 0, 0, 0], ["Te", "3a", 0, 0, 0.2494], ["Te", "3a", 0, 0, 0.4174]], "relaxed_in": "r²SCAN+rVV10", "starting_structure": "a calculated one from the Alexandria database"}, "values": {"host_band_gap_eV": 1.25, "stable_charges": [1, 0], "further_charges_may_be_stable": true, "transition_levels": [{"charges": "+1/0", "above_valence_band_eV": null, "below_conduction_band_eV": null}]}, "ground_state": {"method": "r²SCAN+rVV10", "program": "our DFT code", "energy_above_hull_meV_per_atom": 0, "magnetic_order": "none"}, "notes_on_the_results": {"notes": ["Charges from +1 to −1 were calculated, in a supercell of 48 atoms whose images lie 10.8 Å apart. There, at one mean-value k-point, away from Γ, VASP relaxed eight defect structures with PBEsol, and then, with r²SCAN+rVV10, the best at each charge that the defect held. A relaxation stops, often at its first step in the second functional, once it is predicted to gain under 4 meV more in the first or 8 meV in the second, and that gain is counted. One that runs out of steps may have up to 50 meV left. The size correction (after Kumagai and Oba) uses a static permittivity of 9 to 20 by axis. Of two sites it is on the one that is lowest at a charge of +1, by 0.00 eV in PBEsol. Its other charges were started only there, and on another site its levels may differ.", "VASP then ran HSE06 on three of the defect's structures and on the perfect cell, with the atoms held. Those are the states that were stable in r²SCAN or might become so, and the hybrid hasn't tested any other charge. The valence-band top is the perfect cell's highest level, moved by r²SCAN's step from its k-point to the true top, and the gap of 1.2 eV is HSE06's by our DFT code. These values leave out spin–orbit coupling, which narrows the ground state's gap by 0.02 eV.", "A carrier that is widely spread in r²SCAN isn't shown to be localised in the hybrid. In so small a cell its exchange with itself and the size correction then make its level too deep, so that isn't settled.", "As the Fermi level rises through the gap, the defect's charge goes from +1 to 0. (+1/0) isn't settled, and came out 0.90 eV above the valence-band top and 0.35 eV below the conduction-band bottom. No negative state was found to be stable in the gap (though the crossing (0/−1) lies only 0.14 eV inside the conduction band).", "Counting from the valence-band top, the study from r²SCAN+rVV10's energies, in the same gap, has (+1/0) at 1.09 eV.", "At a charge of +1, it has 3 Mo at 2.73 Å, where Te had 3 Mo at 2.72 Å. At a charge of 0, with one unpaired electron and 68% of the atoms' spin on three Mo, it has 3 Mo at 2.75 to 2.78 Å, where Te had 3 Mo at 2.72 Å.", "At a charge of −1 the extra electrons spread widely from each of the search's usual starting structures that settled in PBEsol, whose conduction band lies too low. So three distorted starting structures were relaxed again at a k-point where that band lies 0.34 eV higher. The lowest structure that kept those electrons localised gave no such state back at the usual k-point, with its atoms held. A DX centre isn't ruled out."]}, "run_times": {"this_property": ["Our DFT code, r²SCAN single point, 2 runs (3 atoms): 6 s (196 k-points) and 7 s (578 k-points) on 4 vCPUs (AMD EPYC).", "Our DFT code, r²SCAN single point with band energies, 3 runs (3 atoms): from 7 s (196 k-points, bands at 95 k-points) to 7 s (256 k-points, bands at 4 k-points) on 4 vCPUs (AMD EPYC), summing to 21 s.", "Our DFT code, HSE06 single point with band energies (3 atoms, 256 k-points, bands at 4 k-points): 49 s on 16 vCPUs (AMD EPYC).", "Our DFT code, r²SCAN DFPT Γ-point phonons, permittivity and Born charges with their ground state (3 atoms, 338 k-points, further k-points of its own for the field's response): 42 s on 4 vCPUs (AMD EPYC).", "pydefect, finite-size charge corrections, 11 runs: 2 to 3 s each on 4 vCPUs, summing to 28 s.", "Its runs, timed or not, include those on the perfect crystal, and the semilocal search for the defect's structures."]}}